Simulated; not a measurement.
{"formula": "Sr2AgGaF8", "space_group": "C2/m", "property": "orbital make-up of the electronic states", "method": {"name": "r²SCAN, with Löwdin's projections of the states", "program": "our DFT code", "known_error": "In our tests on 61 crystals, our DFT code and VASP agreed within 0.05 eV on a centre and 1 point on a share nine times in ten, but another choice of orbitals often changes a share by 10 to 60% of itself, and typically moves a centre by 0.1 eV, or by 0.3 for an early metal's d and 0.7 for a metal's p."}, "notes": ["Our DFT code projects the states on free atoms' orbitals, made orthogonal by Löwdin's method, and our own script averages over energy, so counts and shares are approximate.", "A shell's centre is the mean energy of the middle 80% of its filled states, over all its element's atoms, and its marks are the means around their 10% and 90% points. Its count includes its share of the bonds, so a formally empty shell has one too.", "What a shell has below the lowest energy that is counted, as in the 2s bands of N, O and F, is left out, so its count can be short.", "Energies are from the valence-band top, and states are counted down to −12 eV, or −17 for Ga 4s. A shell may have gaps between its marks, so its centre is a mean and needn't be a level. Weight in a distant band can pull a mark far out, and the centre too.", "The shares of the highest filled and the lowest empty state are means over any states that are degenerate with them. Those within 0.3 eV can differ, since a flatter band nearby can outweigh that state.", "The empty d shell of Sr is projected on for the shares, and not for the counts.", "The d shell of Sr is wide enough to take in part of the neighbours' states, so its weight in the filled states can be too high.", "The remaining notes are on the crystal's structure and ground state.", "r²SCAN puts Cu's and Ag's filled d levels too high, so such a compound's gap is typically 1 to 2 eV too narrow, and can close."], "caution": "Some of these results are doubtful; see the notes after them.", "values": {"filled_shells": {"Ag 4d": {"electrons_per_atom": 9.8, "centre_eV": -1.31, "lower_mark_eV": -3.3, "upper_mark_eV": -0.4}, "Ga 4s": {"electrons_per_atom": 0.4, "centre_eV": -7.08, "lower_mark_eV": -7.1, "upper_mark_eV": -7.0}, "Ga 4p": {"electrons_per_atom": 0.5, "centre_eV": -5.21, "lower_mark_eV": -5.5, "upper_mark_eV": -4.3}, "F 2p": {"electrons_per_atom": 5.7, "centre_eV": -3.76, "lower_mark_eV": -5.4, "upper_mark_eV": -2.8}}, "shares_within_0.3_eV_of_the_valence_band_top_percent": {"Ag 4d": 68, "F 2p": 21, "Sr 4d": 1, "the rest": 10}, "shares_within_0.3_eV_of_the_conduction_band_bottom_percent": {"F 2p": 7, "Ag 4d": 6, "Ga 4s": 3, "Sr 4d": 1, "the rest": 82}, "shares_of_the_highest_filled_state_percent": {"Ag 4d": 65, "F 2p": 24, "Sr 4d": 1, "the rest": 10}, "shares_of_the_lowest_empty_state_percent": {"Ag 4d": 7, "F 2p": 5, "Ga 4s": 3, "Sr 4d": 1, "the rest": 84}}, "structure": {"cell": {"a": 6.766, "b": 7.096, "c": 7.748, "beta": 94.69}, "sites": [["Ag", "2a", 0, 0, 0], ["Sr", "4i", 0.4431, 0, 0.7393], ["Ga", "2c", 0, 0, 0.5], ["F", "4i", 0.2694, 0, 0.4502], ["F", "4i", 0.3109, 0, 0.0188], ["F", "8j", 0.067, 0.1801, 0.6774]], "relaxed_in": "r²SCAN", "starting_structure": "a calculated one from the Alexandria database"}, "ground_state": {"method": "r²SCAN", "program": "our DFT code", "energy_above_hull_meV_per_atom": 59, "magnetic_order": "none"}, "notes_on_the_results": {"notes": ["The rest of the states lies in shells that aren't named, such as most elements' outer s, or in no orbital, as between the atoms. At the conduction-band bottom it is so large that the named shells are a poor description. Most metals' empty p shells aren't projected on, so their neighbours' counts and shares take in part of that weight."]}, "run_times": {"this_property": ["Our DFT code, r²SCAN single point with density of states, 2 runs (12 atoms, 100 k-points, 1,008-point k-mesh for the density of states): 21 to 30 s each on 16 vCPUs (AMD EPYC).", "Of these, the runs added for the analysis of the shells (methods run: r²SCAN) used 5.6 vCPU-minutes.", "Of these, the runs added for the analysis of the band edges (methods run: r²SCAN) used 8.0 vCPU-minutes.", "A calculation may also rest on runs that weren't added for it."]}}